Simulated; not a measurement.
{"film": "amorphous In–Zn oxide (In:Zn = 1:3)", "defect": "an oxygen vacancy", "method": "Plane-wave PAW DFT in VASP 6.6.1, with the potentials In_d, Ga_d_GW, Zn, O and H, at 450 eV, in a periodic amorphous cell of about 72 metal atoms, made self-consistent at the one k-point (¼, ¼, ¼). Each run begins with a rough one in PBEsol, which in a charged cell gives a BRMIX warning, as it starts from neutral atoms. Every run is a single point at a structure that r²SCAN relaxed in our DFT code, in a cell that a learned potential had quenched. A defect's structure is a minimum from a search about one site. It needn't be the lowest there, nor its charge the stable one. The cell has one defect for about 100 O, and a uniform background cancels any charge. Its O are matched to the perfect film's by the least movement, which also names any vacant site, and a distance from the defect is from the nearest of that site and its H. r²SCAN and LAK are meta-GGAs, and HSE06 is a screened hybrid. A shift is a core electron's binding energy, as XPS sees it, less its element's mean in the perfect cell. An initial-state shift has no hole, and is that of the depth of r²SCAN's 1s level, for the metals too. A shift with the hole comes from the cost in total energy of taking an electron from one atom's O 1s, In 3d, Ga 2p or Zn 2p shell and out of the cell, while the valence electrons relax, without spin, and the atoms and the other core electrons are held. That cost less the 1s level's depth is set against its mean over eight O, or two atoms of that metal, drawn at random from the perfect cell, and the difference is added to the initial-state shift. A defect's cell is aligned with the perfect one on the levels of the half of the atoms that lie furthest from the defect. The atoms described are any hydroxyl's O, the nearest metal to any H on metal and, where electrons are trapped, the nearby metal or pair of metals whose spheres gain most s electrons in r²SCAN. Beside an H, those must also match the metals that hold the electrons in our DFT code. If that leaves no O or no metal, the most changed one is added, which is that within 4 Å whose 1s level the defect moves most, up or down. In, Ga and Zn count as bonded to O within 2.65, 2.35 and 2.5 Å, and to H within 2.45, 2.2 and 2.25, and H to O within 1.3.", "film's_making": "The film is modelled by 7 cubic, periodic and stoichiometric cells of 153 atoms, with no surface and no hydrogen of their own. A learned potential cooled each from a melt, at 30 K/ps from 1,900 to 700 K, at no pressure. Most compositions were cooled more slowly, but those like this one then tend to crystallise. 3 more of this film's cells were dropped for beginning to crystallise. r²SCAN relaxed the cells to zero pressure, though a cube keeps a shear stress of about 1 GPa, and aged them: it put a vacancy (neutral, and +2) or a proton at each O, or a hydride beside each metal atom, relaxed, undid that and relaxed again, and kept any form that was over 0.04 eV lower with no O–O or metal–metal bond. A wider search can still find lower ones. A sputtered or ALD film isn't made so, and its structure may differ.", "known_errors": "An initial-state shift can have the wrong sign beside a defect: in our first 450 or so defects, r²SCAN's hole added 0.4 to 1.0 eV at a hydroxyl, and took 0.3 to 1.0 eV from a metal with trapped electrons, 0.2 ± 0.1 from a hydride's metal and 0.1 ± 0.2 from an O beside a vacancy. Beside a charged defect that was alone, with no free carriers, the shifts would be roughly 0.2 eV higher for each positive charge and lower for each negative one, which can be 100% of them, and that isn't added. The few drawn atoms leave the zero of the shifts with a hole unsure by about 0.04 eV, or 8% of a shift of 0.5 eV. In five defects' cells, a cutoff of 600 eV or four k-points moved r²SCAN's shifts by at most 0.01 eV, or 2% of their mean size. Between gases, such shifts were within about 5% of those of PySCF with all electrons, though each metal had only two or three gases. No larger cell was tried, and no second code has repeated a film.", "lab_check": "Against hydroxyls' measured O 1s shifts in eight crystalline hydroxides and oxyhydroxides, r²SCAN's were 14% (0.16 eV) off on average, mostly too small, which passes our bar of 25%. LAK's and HSE06's were 12% off. In amorphous InGaZnO₄, ZnGa₂O₄ and ZnAl₂O₄, seven separations of O 1s from a metal's line, less the same in that metal's own oxide, were 92% (0.23 eV) off in r²SCAN, which misses that bar, though the sources themselves scatter by 0.1 to 0.3 eV. The shifts of metal–metal bonds in GaSe and InSe had the right sign and were 33% too small, but are too few for a test. No shift at a vacancy or a hydride was checked.", "series": "XPS shifts: oxygen vacancies in amorphous In–Zn oxide (In:Zn = 1:3)", "cell": {"name": "cell 7, site 93", "atoms_with_no_defect": "In18 Zn54 O81", "side_Å": 12.42, "film's_density_g/cm³": 6.03}, "charge": "0", "metals_about_the_vacant_site_in_the_perfect_film": "In2Zn2", "atoms_within_4_Å_of_the_defect_or_described_below,_by_their_numbers_in_this_cell,_xyz_in_Å": "the vacant site: 0.00 0.00 0.00; In 12: 1.33 -0.23 -0.64; In 17: -1.11 1.58 -0.54; Zn 20: -1.33 -1.14 1.82; O 143: -2.11 0.64 1.48; O 134: 2.60 0.66 0.76; O 108: 0.54 -1.48 2.34; O 97: -1.98 0.14 -2.02; Zn 19: 1.48 2.10 1.35; Zn 67: -1.98 -1.68 -1.46; O 123: 2.19 -2.20 -0.31; O 92: -2.01 -2.48 0.37; O 90: 1.83 0.04 -2.64; O 133: 0.23 3.24 0.19; O 127: -0.29 -2.87 -1.78; O 131: 0.33 1.97 2.98; Zn 38: 0.80 0.14 3.53; O 140: -0.58 2.74 -2.41; In 11: -0.72 0.81 -3.63; Zn 58: -1.60 2.00 2.84; O 145: -3.07 2.36 -0.74; In 9: 1.81 -3.15 1.63", "about_this_form": ["In r²SCAN this form's highest filled level lies 0.3 to 0.7 eV under the conduction edge. ", "The film doesn't go back once this defect is undone, so its changes include a lasting rearrangement."], "atoms": [{"line": "O 1s of atom 92", "is": "the most changed O within 4 Å", "neighbours_(and_how_many_O_each_metal_has)": "Zn at 2.00 Å (4 O), Zn at 2.00 Å (4 O), Zn at 2.09 Å (4 O), In at 2.16 Å (5 O)", "from_the_defect_Å": 3.21, "in_the_perfect_film": "Zn at 1.96 Å (4 O), Zn at 2.01 Å (4 O), Zn at 2.12 Å (5 O), In at 2.13 Å (5 O)", "moved_from_there_Å": 0.26, "initial-state_shift_in_r²SCAN_eV": 0.92, "of_which_the_change_from_the_perfect_film_eV": 0.44, "shift_with_the_hole_eV": {"r²SCAN": 0.8, "LAK": 0.83, "HSE06": 0.83}}, {"line": "In 3d of atom 12", "is": "a metal with a share of the trapped electrons", "neighbours": "O at 2.08, 2.09 and 2.17 Å; nearest metal In at 3.04 Å", "from_the_defect_Å": 1.5, "in_the_perfect_film": "O at 2.05, 2.07, 2.12, 2.17 and 2.32 Å; nearest metal Zn at 3.14 Å", "moved_from_there_Å": 0.66, "s_electrons_gained_in_r²SCAN": 0.13, "initial-state_shift_in_r²SCAN_eV": 0.01, "of_which_the_change_from_the_perfect_film_eV": 0.36, "shift_with_the_hole_eV": {"r²SCAN": -0.59, "LAK": -0.67, "HSE06": -0.65}}, {"line": "In 3d of atom 17", "is": "a metal with a share of the trapped electrons", "neighbours": "O at 2.12, 2.23, 2.26, 2.26 and 2.45 Å; nearest metal In at 3.04 Å", "from_the_defect_Å": 2.0, "in_the_perfect_film": "O at 2.09, 2.13, 2.20, 2.21, 2.28 and 2.47 Å; nearest metal Zn at 3.05 Å", "moved_from_there_Å": 0.15, "s_electrons_gained_in_r²SCAN": 0.07, "initial-state_shift_in_r²SCAN_eV": 0.31, "of_which_the_change_from_the_perfect_film_eV": 0.21, "shift_with_the_hole_eV": {"r²SCAN": -0.21, "LAK": -0.24, "HSE06": -0.28}}], "other_atoms_within_4_Å": {"columns": "the atom (and its neighbours), its distance from the defect in Å, its initial-state shift in r²SCAN, and the change in that from the perfect film, in eV", "rows": ["Zn 20 (4 O, was 5 O) 2.53 0.33 0.34", "O 143 (In2Zn2) 2.65 0.53 0.29", "O 134 (InZn2) 2.79 -0.42 -0.18", "O 108 (InZn3) 2.82 0.04 0.26", "O 97 (In2Zn2) 2.83 0.41 0.15", "Zn 19 (4 O) 2.90 -0.05 0.05", "Zn 67 (4 O) 2.98 0.93 0.55", "O 123 (In3Zn) 3.12 0.33 0.27", "O 90 (In2Zn, was In3Zn) 3.22 -0.61 -0.15", "O 133 (In2Zn2) 3.26 0.54 -0.06", "O 127 (In2Zn2) 3.39 0.43 0.00", "O 131 (Zn4) 3.59 -0.01 0.00", "Zn 38 (4 O) 3.62 -0.15 0.05", "O 140 (In3Zn) 3.70 -0.13 -0.06", "In 11 (5 O, was 6 O) 3.79 0.19 0.17", "Zn 58 (4 O) 3.82 -0.05 0.12", "O 145 (InZn3) 3.94 -0.05 -0.03", "In 9 (6 O) 3.98 0.39 0.08"]}, "initial-state_shifts_in_r²SCAN_of_the_cell's_80_O": {"mean_change_from_the_perfect_film_of_the_12_within_4_Å_eV": 0.08, "greatest_eV": {"here": 0.92, "at_the_same_sites_in_the_perfect_film": 0.6}, "number_over_+0.8_eV": {"here": 1, "at_the_same_sites_in_the_perfect_film": 0}}, "mean_seconds_for_one_hole_on_16_vCPUs,_with_the_last_two_starting_from_r²SCAN's_orbitals": {"the start in PBEsol": 200, "r²SCAN": 337, "LAK": 439, "HSE06": 2239}, "run_times": ["r²SCAN ground state, with core levels and field gradients, in VASP, 2 runs (152 to 153 atoms): 355 to 404 s each on 16 vCPUs (AMD EPYC, Intel Xeon).", "single points with a core hole in r²SCAN, then LAK, then HSE06, in VASP, 3 runs (152 atoms): 3,098 to 3,290 s each on 16 vCPUs (AMD EPYC).", "LAK ground state, with core levels and field gradients, in VASP (152 atoms): 641 s on 16 vCPUs (AMD EPYC).", "HSE06 ground state, with core levels and field gradients, in VASP (152 atoms): 2,503 s on 16 vCPUs (AMD EPYC)."]}